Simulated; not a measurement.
{"formula": "CoRhSb6", "space_group": "C2/m", "property": "relaxed structure and formation energy", "method": {"name": "r²SCAN", "program": "dft", "known_error": "On compounds other than oxides and halides in our tests, it missed measured formation enthalpies by 0.06 eV per atom and volumes by 1.6% on average. Its competing phases and elements may have used any of our builds. Put on one zero, their energies agreed within 0.13 meV per atom in nine of ten, but about one magnetic run in fifty ended in another state."}, "notes": ["A learned potential took the relaxation's first steps, and DFT finished it. No distortion of lower symmetry was looked for, except any that an order of spins or orbitals brings, so the crystal may be unstable against one.", "The values with spin–orbit coupling rest on a further run, with no atom moved. All the others leave it out.", "The hull is built from a list of measured and predicted phases of these elements, in the same method. Most of those were relaxed by a learned potential and then loosely by DFT, which in a few left the potential's cell as it was.", "In our tests the cohesive energies of 22 transition metals missed by 0.4 eV per atom on average, and a compound carries its elements' errors in proportion.", "A label such as Sb1 counts that element's sites, in the structure's order.", "Our list of phases has no other structure of this formula, so none was compared.", "r²SCAN puts the magnetic metals Cr, Fe and Co too low in energy beside many of their compounds, so one that has been made can seem unstable, most of all where that element is among its competing phases. In our tests, the formation energies of CoSb, Co₂P, Zr₂Co, HfCo₂, FeGe, FeSi and Cr₃Si lay about 0.1 to 0.2 eV per atom above measured ones, but those of Pt's alloys with Cr or Fe (CrPt₃, FePt, FePt₃ and Fe₃Pt) lay about as far below.", "Its two gaps alone don't show whether spin–orbit coupling has inverted the bands."], "caution": "Some of these results are doubtful; see the notes after them.", "values": {"formation_energy_eV_per_atom": -0.287, "energy_above_hull_meV_per_atom": 5, "cohesive_energy_eV_per_atom": 3.47, "band_gap_eV": 0.07, "gap_is_direct": true, "least_direct_gap_eV": 0.07, "density_g_per_cm3": 7.64, "volume_Å3_per_atom": 24.24, "magnetic_order": "none", "formation_energy_with_spin_orbit_eV_per_atom": -0.283, "band_gap_with_spin_orbit_eV": 0.05, "least_direct_gap_with_spin_orbit_eV": 0.05, "dimensions_of_bonding": 3, "is_polar": false, "nearest_neighbours_Å": {"Co–Sb": 2.53, "Rh–Sb": 2.6}, "neighbours": {"Co": "6 Sb (2 at 2.53, 2 at 2.54 and 2 at 2.56 Å) [octahedron, angles 85 to 95°]", "Rh": "6 Sb (2 at 2.60, 2 at 2.62 and 2 at 2.63 Å) [octahedron, angles 84 to 96°]", "Sb1": "2 Rh at 2.60 Å (124° apart) and 2 Sb at 2.87 and 2.99 Å", "Sb2": "2 Co at 2.56 Å (128° apart) and 2 Sb at 2.87 and 2.99 Å", "Sb3": "1 Co at 2.54 Å, 1 Rh at 2.62 Å and 2 Sb at 2.88 and 3.00 Å", "Sb4": "1 Co at 2.53 Å, 1 Rh at 2.63 Å and 2 Sb at 2.87 and 3.00 Å"}, "lowest_mixture_of_other_formulas": [{"formula": "RhSb3", "space_group": "Im-3", "share_of_atoms": 0.5, "formation_energy_eV_per_atom": -0.443, "structure_is_from": "the Materials Project"}, {"formula": "CoSb3", "space_group": "Im-3", "share_of_atoms": 0.5, "formation_energy_eV_per_atom": -0.142, "structure_is_from": "the Materials Project"}], "energy_above_that_mixture_meV_per_atom": 5}, "structure": {"cell": {"a": 12.94, "b": 9.188, "c": 9.186, "beta": 134.75}, "sites": [["Co", "4e", 0.25, 0.25, 0], ["Rh", "4f", 0.25, 0.25, 0.5], ["Sb", "4i", 0.1538, 0, 0.3124], ["Sb", "4i", 0.1585, 0, 0.9916], ["Sb", "8j", 0.0061, 0.3369, 0.6624], ["Sb", "8j", 0.1631, 0.3436, 0.1578]], "relaxed_in": "r²SCAN", "before_relaxation": {"source": "a calculated one from the Alexandria database", "space_group": "C2/m", "cell": {"a": 13.016, "b": 9.243, "c": 9.244, "beta": 134.73}, "sites": [["Co", "4e", 0.25, 0.25, 0], ["Rh", "4f", 0.25, 0.25, 0.5], ["Sb", "4i", 0.1545, 0, 0.3126], ["Sb", "4i", 0.1595, 0, 0.9918], ["Sb", "8j", 0.0065, 0.3367, 0.6637], ["Sb", "8j", 0.1632, 0.3427, 0.1576]]}}, "notes_on_the_results": {"notes": ["With a gap as narrow as this crystal's, r²SCAN can put the wrong valley lowest, as it does in Ge.", "The formation energy is relative to ferromagnetic fcc Co (lower in r²SCAN than its usual form), fcc Rh and rhombohedral Sb.", "The relaxed crystal is itself among the listed phases, one from Alexandria.", "No moments survive from a start with parallel spins.", "The band gap is direct, at Γ.", "In r²SCAN, a gap as narrow as this crystal's is often half the real one, or less."]}, "run_times": {"relaxation_and_ground_state": ["The learned potential PET-OMat, first guess at the structure, which DFT may not use (16 atoms): 12 s on 4 vCPUs (AMD EPYC).", "r²SCAN single point, 2 runs (16 atoms): 40 s (72 k-points) and 65 s (3×3×3 k-mesh, spin-polarised) on 4 vCPUs (Intel Xeon).", "r²SCAN single point, 3 runs (16 atoms): from 10 s (105 k-points, spin-polarised, light settings) to 14 s (105 k-points, light settings) on 16 vCPUs, summing to 37 s.", "r²SCAN relaxation (16 atoms, 105 k-points, 5 steps): 13 s on 16 vCPUs (AMD EPYC).", "r²SCAN single point with band energies, 3 runs (16 atoms, 108 k-points): from 18 s (bands at 5 k-points) to 27 s (bands at 171 k-points) on 16 vCPUs, summing to 67 s.", "r²SCAN+SOC single point with band energies, 2 runs (16 atoms, 72 k-points): 32 s (with a search for the band edges over many further k-points) and 76 s (bands at 12 k-points) on 16 vCPUs.", "Together these used 68 vCPU-minutes."]}}